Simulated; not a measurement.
{"formula": "C26H48Cl2P2Pd", "space_group": "P1", "property": "band gap", "method": {"name": "HSE06, without phonons or spin–orbit coupling, but for the values that name the coupling", "program": "dft", "known_error": "In our tests on crystals of molecules or rare-gas atoms, HSE06's gap was 2 to 4.6 eV narrower than our G₀W₀'s and 3.8 narrower than one measured band gap, though 0.3 above one edge of absorption."}, "notes": ["If this gap lies between the filled and the empty d levels of Pd, excitations within that shell can absorb light far below it.", "Coordinates of k are in the reciprocal axes of the conventional cell."], "values": {"band_gap_eV": 4.39, "gap_type": "indirect", "valence_top_at": "zone-boundary point k = (0.5, 0, −0.5)", "conduction_bottom_at": "zone-boundary point k = (0, 0.5, −0.5)", "least_direct_gap_eV": 4.52, "least_direct_gap_at": "zone-boundary point k = (0, 0, 0.5)", "band_gap_with_spin_orbit_eV": 4.38}, "structure": {"cell": {"a": 7.286, "b": 9.201, "c": 10.705, "alpha": 94.21, "beta": 108.22, "gamma": 100.04}, "sites": [["Pd", "1a", 0.0006, 0.0037, 0.0005], ["C", "1a", 0.0304, 0.3908, 0.2005], ["C", "1a", 0.0462, 0.8363, 0.5873], ["C", "1a", 0.083, 0.2171, 0.6678], ["C", "1a", 0.1205, 0.7067, 0.1691], ["C", "1a", 0.1787, 0.3564, 0.6238], ["C", "1a", 0.201, 0.5003, 0.3034], ["C", "1a", 0.2337, 0.1686, 0.7836], ["C", "1a", 0.2687, 0.4833, 0.7387], ["C", "1a", 0.2847, 0.6273, 0.2397], ["C", "1a", 0.3255, 0.2961, 0.8995], ["C", "1a", 0.3425, 0.9961, 0.3788], ["C", "1a", 0.342, 0.8076, 0.9979], ["C", "1a", 0.3596, 0.9153, 0.8991], ["C", "1a", 0.4103, 0.9865, 0.2569], ["C", "1a", 0.4187, 0.4358, 0.8547], ["C", "1a", 0.4872, 0.1428, 0.2297], ["C", "1a", 0.51, 0.0837, 0.4997], ["C", "1a", 0.5877, 0.2388, 0.4732], ["C", "1a", 0.6539, 0.2292, 0.3517], ["C", "1a", 0.6763, 0.6571, 0.5994], ["C", "1a", 0.7605, 0.6195, 0.4902], ["C", "1a", 0.8386, 0.7399, 0.7256], ["C", "1a", 0.8689, 0.4688, 0.1262], ["C", "1a", 0.8804, 0.7579, 0.4615], ["C", "1a", 0.9509, 0.5977, 0.0631], ["C", "1a", 0.9589, 0.8781, 0.6945], ["P", "1a", 0.1397, 0.9965, 0.8424], ["P", "1a", 0.2175, 0.8746, 0.1091], ["H", "1a", 0.0202, 0.1288, 0.5831], ["H", "1a", 0.0689, 0.3889, 0.5407], ["H", "1a", 0.0586, 0.7502, 0.2413], ["H", "1a", 0.0851, 0.3375, 0.1281], ["H", "1a", 0.1338, 0.9344, 0.5659], ["H", "1a", 0.1461, 0.7606, 0.6228], ["H", "1a", 0.1496, 0.5135, 0.771], ["H", "1a", 0.1504, 0.5473, 0.381], ["H", "1a", 0.2089, 0.3198, 0.9376], ["H", "1a", 0.215, 0.0497, 0.3571], ["H", "1a", 0.2949, 0.3305, 0.5862], ["H", "1a", 0.2508, 0.6992, 0.9471], ["H", "1a", 0.3179, 0.4435, 0.3532], ["H", "1a", 0.2928, 0.8848, 0.4011], ["H", "1a", 0.3542, 0.1408, 0.7512], ["H", "1a", 0.3376, 0.5826, 0.7065], ["H", "1a", 0.3456, 0.5816, 0.1673], ["H", "1a", 0.3648, 0.202, 0.2031], ["H", "1a", 0.3888, 0.8634, 0.8139], ["H", "1a", 0.4068, 0.7051, 0.3145], ["H", "1a", 0.4367, 0.2622, 0.9805], ["H", "1a", 0.4614, 0.09, 0.5864], ["H", "1a", 0.4804, 0.5257, 0.9384], ["H", "1a", 0.4854, 1.0082, 0.9452], ["H", "1a", 0.4696, 0.302, 0.4554], ["H", "1a", 0.4879, 0.7912, 0.0561], ["H", "1a", 0.5332, 0.9276, 0.2767], ["H", "1a", 0.5432, 0.4131, 0.8247], ["H", "1a", 0.5421, 0.135, 0.146], ["H", "1a", 0.5683, 0.7276, 0.5645], ["H", "1a", 0.6312, 0.0235, 0.5247], ["H", "1a", 0.5968, 0.5555, 0.6218], ["H", "1a", 0.7062, 0.3403, 0.3304], ["H", "1a", 0.6422, 0.5634, 0.3999], ["H", "1a", 0.708, 0.2994, 0.5606], ["H", "1a", 0.7785, 0.1725, 0.3709], ["H", "1a", 0.754, 0.3881, 0.0495], ["H", "1a", 0.7747, 0.7729, 0.8005], ["H", "1a", 0.7849, 0.8355, 0.4222], ["H", "1a", 0.8004, 0.5128, 0.1948], ["H", "1a", 0.8352, 0.6564, 0.0148], ["H", "1a", 0.8567, 0.5403, 0.522], ["H", "1a", 0.8561, 0.9514, 0.657], ["H", "1a", 0.9359, 0.6648, 0.7682], ["H", "1a", 0.9414, 0.7286, 0.3843], ["H", "1a", 0.9612, 0.2398, 0.7], ["H", "1a", 0.9698, 0.3002, 0.246], ["H", "1a", 1.0031, 0.5518, 0.9859], ["Cl", "1a", 0.7816, 0.1468, 0.8738], ["Cl", "1a", 0.8432, 0.9744, 0.1646]], "relaxed_in": "r²SCAN+rVV10", "starting_structure": "a measured one from the Crystallography Open Database"}, "ground_state": {"method": "r²SCAN+rVV10", "program": "dft", "energy_above_hull_meV_per_atom": 45, "band_gap_eV": 3.39, "magnetic_order": "none"}, "notes_on_the_results": {"notes": ["The gap with spin–orbit coupling is HSE06's, less the 0.01 eV that the coupling takes from the gap in r²SCAN on this structure.", "The remaining notes are on the crystal's structure and ground state.", "Its volume ends 5% smaller than in the measured structure from which it began. The calculation leaves out thermal and zero-point expansion."]}, "run_times": {"this_property": ["HSE06 single point with band energies (79 atoms, 12 k-points, bands at 7 k-points): 67 s on 32 vCPUs (Intel Xeon).", "r²SCAN single point, 2 runs (79 atoms): 15 s (18 k-points) and 34 s (72 k-points) on 16 vCPUs.", "r²SCAN single point with band energies, 2 runs (79 atoms, 18 k-points): 65 s (bands at 76 k-points) and 1.7 min (bands at 95 k-points) on 16 vCPUs (Intel Xeon).", "r²SCAN+SOC single point with band energies (79 atoms, 18 k-points, with a search for the band edges over many further k-points): 2.2 min on 16 vCPUs (AMD EPYC).", "Together these used 2.1 vCPU-hours.", "Of these, the runs added for a study of the band edges with spin–orbit coupling (methods run: r²SCAN, r²SCAN+SOC) used 92 vCPU-minutes.", "A calculation may also rest on runs that weren't added for it."]}}